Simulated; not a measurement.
{"formula": "ScPt8", "space_group": "I4/mmm", "property": "orbital make-up of the electronic states", "method": {"name": "r²SCAN, with Löwdin's projections of the states", "program": "our DFT code", "known_error": "In our tests on 61 crystals, our DFT code and VASP agreed within 0.05 eV on a centre and 1 point on a share nine times in ten, but another choice of orbitals often changes a share by 10 to 60% of itself, and typically moves a centre by 0.1 eV, or by 0.3 for an early metal's d and 0.7 for a metal's p."}, "notes": ["Our DFT code projects the states on free atoms' orbitals, made orthogonal by Löwdin's method, and our own script averages over energy, so counts and shares are approximate.", "A shell's centre is the mean energy of the middle 80% of its filled states, over all its element's atoms, and its marks are the means around their 10% and 90% points. Its count includes its share of the bonds, so a formally empty shell has one too.", "Energies are from the Fermi level, and states are counted down to −12 eV, or −17 for Sc 3d. A shell may have gaps between its marks, so its centre is a mean and needn't be a level. Weight in a distant band can pull a mark far out, and the centre too.", "Densities of states are of both spins, and are converged to about 5%, except beside narrow peaks and in dips. Those at the Fermi level are averaged over about 0.1 eV, so beside a steep edge they take in its tail.", "The rest of the states lies in shells that aren't named, such as most elements' outer s, or in no orbital, as between the atoms. Most metals' empty p shells aren't projected on, so their neighbours' counts and shares take in part of that weight.", "The d shell of Sc is wide enough to take in part of the neighbours' states, so its weight in the filled states and at the Fermi level can be too high.", "These states are calculated without spin–orbit coupling, which would split Pt 5d."], "structure": {"cell": {"a": 8.401, "c": 3.949}, "sites": [["Sc", "2a", 0, 0, 0], ["Pt", "8h", 0.3354, 0.3354, 0], ["Pt", "8i", 0.3312, 0, 0]], "relaxed_in": "r²SCAN", "starting_structure": "a calculated one, made by putting other elements into a structure from the Materials Project or the Crystallography Open Database and relaxing it with the learned potential PET-OMat"}, "values": {"filled_shells": {"Sc 3d": {"electrons_per_atom": 1.8, "centre_eV": -3.14, "lower_mark_eV": -6.1, "upper_mark_eV": -0.9}, "Pt 5d": {"electrons_per_atom": 8.9, "centre_eV": -3.35, "lower_mark_eV": -5.9, "upper_mark_eV": -0.8}}, "states_at_the_fermi_level_per_eV_per_atom": 1.04, "mean_states_per_eV_per_atom_in_ranges_from_the_fermi_level": {"−1.5 to 0 eV": 1.16, "−0.3 to 0 eV": 0.9, "0 to 0.3 eV": 0.88, "0 to 1.5 eV": 0.43}, "shares_at_the_fermi_level_percent": {"Pt 5d": 91, "Sc 3d": 1, "the rest": 7}, "states_at_the_fermi_level_per_eV_per_atom_of_its_element": {"Sc 3d": 0.14, "Pt 5d": 1.07}}, "ground_state": {"method": "r²SCAN", "program": "our DFT code", "energy_above_hull_meV_per_atom": 0, "magnetic_order": "none"}, "notes_on_the_results": {"notes": ["Within 1.5 eV of the Fermi level the density of states, per eV and atom and averaged over about 0.1 eV, is highest (1.44) at −1.15 eV. Within 1.5 eV of the Fermi level it is lowest (0.19) at the upper end of that range."]}, "run_times": {"this_property": ["Our DFT code, r²SCAN single point with density of states (9 atoms, 10×10×10 k-mesh, 18×18×18 k-mesh for the density of states): 32 s on 16 vCPUs (AMD EPYC)."]}}